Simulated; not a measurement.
{"formula": "WMn2", "space_group": "P6_3/mmc", "property": "Bader charges", "method": {"name": "r²SCAN, with Bader's analysis of the density", "program": "our DFT code", "known_error": "In our tests on over 100 crystals, our DFT code's and VASP's mean charges of an element differed by 0.01 e in the median, and by about 0.3 e at most, in perchlorates, where our DFT code's match a calculation with all the electrons."}, "notes": ["Sites are numbered by element in the order of the structure's list, and are given only where an element's atoms differ by 0.05 e or more.", "A Bader charge is not an oxidation state: in a salt it's usually smaller, and in an alloy it also counts how the atoms share the space.", "Our own script averages the atoms' charges, and gives any maximum of the density on a bond between two like atoms of a non-metal or metalloid to those atoms.", "Electrons between the atoms, as in an electride, count as an atom's unless the density has a maximum there.", "The values leave out spin–orbit coupling.", "The remaining notes are on the crystal's structure and ground state.", "A non-collinear magnetic order, of which none was calculated, may be lower.", "r²SCAN can give a metal moments that are too large, or that the real one lacks, and can choose the wrong order."], "caution": "The crystal's structure or ground state is in some doubt; see the notes after the results.", "structure": {"cell": {"a": 4.839, "c": 7.79}, "sites": [["W", "4f", "1/3", "2/3", 0.0711], ["Mn", "2a", 0, 0, 0], ["Mn", "6h", 0.8267, 0.6534, 0.25]], "relaxed_in": "r²SCAN", "starting_structure": "a calculated one from the Open Quantum Materials Database"}, "values": {"mean_charges_e": {"W": 0.03, "Mn": -0.02}, "charges_of_unlike_sites_e": {"Mn1": -0.08, "Mn2": 0.0}, "mean_basin_volumes_Å3": {"W": 16.9, "Mn": 11.3}}, "ground_state": {"method": "r²SCAN", "program": "our DFT code", "energy_above_hull_meV_per_atom": 104, "magnetic_order": "antiferromagnetic"}, "notes_on_the_results": {"notes": ["The remaining notes are on the crystal's structure and ground state.", "In its magnetic order, a distortion shifts atoms by up to 0.04 Å, which is averaged out in the structure that is given."]}, "run_times": {"this_property": ["Our DFT code, r²SCAN single point with Bader charges (24 atoms, 300 k-points, spin-polarised): 98 s on 16 vCPUs (AMD EPYC)."]}}